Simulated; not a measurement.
{"formula": "RuSb2", "space_group": "Pnnm", "property": "sound speeds, the Debye temperature, and rough estimates of the thermal conductivity", "method": {"name": "Christoffel's equation for sound, starting from the crystal as relaxed in optB88-vdW", "program": "VASP 6.6.1", "run_in": "optB88-vdW", "by_quantity": ["Debye temperature, longitudinal speed of sound, transverse speed of sound: optB88-vdW, from the elastic constants"], "in_general": "The elastic constants, from strained cells in the ground state's own method, give the speeds and the Debye temperature. Cahill's model gives the conductivity of a glass, and Slack's formula a rough one for the crystal, with no scattering calculated and the anharmonicity guessed from Poisson's ratio. In our test on 51 measured crystals, with r²SCAN's elastic constants, Slack's was typically off by a factor of 2.6, either way. The ground state's own program gives the stresses. Our own scripts fit the elastic constants to them, and apply the published formulas."}, "values": {"longitudinal_sound_speed_of_a_polycrystal_in_km/s": 4.99, "shear_sound_speed_of_a_polycrystal_in_km/s": 2.97, "Debye_mean_of_the_sound_speeds_in_km/s": 3.25, "highest_sound_speed_in_any_direction_in_km/s": 5.64, "lowest_sound_speed_in_any_direction_in_km/s": 2.28, "acoustic_impedance_of_a_polycrystal_in_MRayl": 43.3, "Debye_temperature_from_the_elastic_constants_in_K": 346, "least_lattice_thermal_conductivity_at_300_K_by_Cahill's_model_in_W/(m_K)": 0.71, "lattice_thermal_conductivity_at_300_K_by_Slack's_formula_in_W/(m_K)": 22.6}, "structure": {"cell": {"a": 6.019, "b": 6.764, "c": 3.243}, "sites": [["Ru", "2a", 0, 0, 0], ["Sb", "4g", 0.1825, 0.358, 0]], "relaxed_in": "optB88-vdW", "starting_structure": "a measured one from the Crystallography Open Database"}, "notes_on_the_results": {"notes": ["Sound, from the elastic constants by VASP's optB88-vdW: in a polycrystal 4.99 km/s lengthwise and 2.97 in shear, from a bulk modulus of 114 GPa, a shear modulus of 76.5 GPa and a density of 8.67 g/cm³. Its acoustic impedance is 43.3 MRayl.", "The three waves' speeds in km/s are 5.05, 3.55 and 3.18 along a; 5.53, 3.55 and 2.28 along b; 4.61, 3.18 and 2.28 along c. Over all directions they range from 2.28 to 5.64.", "Debye temperature: 346 K, from a mean speed of 3.25 km/s, which is over the single crystal's directions and weights the slowest waves most.", "Cahill's model gives 0.71 W/(m K) at 300 K for the conductivity that its lattice would have as a glass, which is roughly the least that it could have.", "Slack's formula gives 23 W/(m K) at 300 K, for 6 atoms in the primitive cell and a Grüneisen parameter of 1.39, which is only guessed from Poisson's ratio, 0.23. No scattering of phonons was calculated."]}, "run_times": {"this_calculation": ["The learned potential PET-OMat, finite-difference Hessian to precondition DFT's relaxation, 6 runs (6 atoms): 8 to 10 s each on 4 vCPUs, summing to 53 s.", "VASP, optB88-vdW relaxation in a fixed cell for the elastic constants, 6 runs (6 atoms, 2,310 k-points): from 9.8 min (2 steps) to 29 min (3 steps) on 16 vCPUs, summing to 1.9 h.", "Together these used 31 vCPU-hours."]}}